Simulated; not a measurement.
{"formula": "V5Mo4Ni", "space_group": "P4/mmm", "property": "magnetocrystalline anisotropy and orbital moments", "method": {"name": "r²SCAN with spin–orbit coupling, in the projected form, by second variation, summed by tetrahedra", "program": "dft", "known_error": "On 20 ferromagnetic metals in our tests, given their measured structures and orders, it had the measured easy direction for 16 and the anisotropy constant within a factor of two for 10, but another order can reverse its sign. r²SCAN has no unique form for spins that can tilt. On 60 random magnets with small cells, in the DFT code but with smearing, older PAW data and coarser k-meshes, the spin–orbit part in its multicollinear form, which we trust less, differed from the projected form's by a median of 21%, and had the other sign for 6. In the projected form, second variation came within 10% of self-consistent runs for 56 of the 58 of those that had both."}, "notes": ["The anisotropy is for 0 K, and includes the dipolar energy. We haven't tested the orbital moments against measurements.", "An element's sites are numbered as they come in the structure.", "The remaining notes are on the crystal's structure and ground state.", "r²SCAN can give a metal moments that are too large, or that the real one lacks, and can choose the wrong order."], "caution": "Some of these results are doubtful; see the notes after them.", "values": {"anisotropy_constant_MJ_per_m3": -0.054, "anisotropy_energy_meV_per_magnetic_atom": -0.016, "easy_plane_at_right_angles_to": "c", "direction_is_clear_of_the_k_point_error": false, "spin_magnetisation_T": 0.12, "orbital_moments_μB": {"spins along c": {"V1": -0.003, "V3": -0.011, "Ni": 0.025}, "spins along a": {"V1": -0.001, "V3": -0.011, "Ni": 0.022}}}, "structure": {"cell": {"a": 3.053, "c": 14.92}, "sites": [["V", "1a", 0, 0, 0], ["V", "2g", 0, 0, 0.2058], ["V", "2g", 0, 0, 0.4062], ["Mo", "2h", 0.5, 0.5, 0.1023], ["Mo", "2h", 0.5, 0.5, 0.3082], ["Ni", "1d", 0.5, 0.5, 0.5]], "relaxed_in": "r²SCAN", "starting_structure": "a calculated one from the Alexandria database"}, "ground_state": {"method": "r²SCAN", "program": "dft", "energy_above_hull_meV_per_atom": 47, "magnetic_order": "ferromagnetic", "kind_of_order_is_decided_in_this_method": false}, "notes_on_the_results": {"notes": ["Spin–orbit coupling is added to the collinear state by second variation. In r²SCAN the spin moments within atomic spheres are V1 −0.04, V2 −0.06, V3 0.67, Mo2 −0.13, Ni 0.39 μB. The magnetic atoms are taken to be those of V3 and Ni.", "The spins come out lying in the plane at right angles to c. Along c they cost 0.0156 meV per magnetic atom more, so K = −0.054 MJ/m³, to within about 0.061 from the k-points and how they are summed. K is too near its error, so which direction is easier isn't settled.", "In meV per magnetic atom, the energy along a less that along c is made of −0.0135 from spin–orbit coupling in second variation with smearing, +0.0034 from removing the smearing and −0.0055 from the dipolar fields between the atoms (without a sample's shape). Half the change in each element's spin–orbit energy is V −0.0007, Mo −0.0210, Ni +0.0088. That splits what two elements cause together equally between them, and would add up to the first part if second order were exact.", "Orbital moments are means over a site's atoms, projected on orthogonalised (Löwdin) atomic orbitals, in second variation, and positive where parallel to the atom's spin.", "The anisotropy field 2|K|/M would be 1.13 T, but no field, magnetic hardness or energy product is given as a value, since K's sign isn't settled.", "The dipolar part is summed over the spin density of the run without spin–orbit coupling. It leaves out each atom's field on itself, taking an atom to be all the points that lie nearest to it. With touching spheres as the atoms, it would be −0.0054 meV per magnetic atom, in place of −0.0055.", "In its projected form, r²SCAN sees the spin density only along the direction that is being tested, so a tilt of the spins away from that direction has no exchange field.", "The finest k-mesh has 2,304 points. The directions' energies are summed on it by tetrahedra, which have no smearing but converge more slowly with the k-mesh. The density, the spin and orbital moments and the elements' shares have a Gaussian smearing of 0.1 eV. The PAW data and the cutoff, of 528 eV, are the defaults of the DFT code.", "The remaining notes are on the crystal's structure and ground state.", "The magnetic order is undecided, since the lowest states are too close to rank with confidence."]}, "run_times": {"this_property": ["r²SCAN single point (10 atoms, 288 k-points, spin-polarised): 29 s on 4 vCPUs (Intel Xeon).", "NumPy and SciPy, dipolar sum over the spin density: 7 s on 4 vCPUs (Intel Xeon).", "r²SCAN single point with force-theorem magnetic anisotropy, continued from the converged state (10 atoms, 288 k-points, 2,304-point k-mesh for the non-self-consistent bands, spin-polarised): 3.9 min on 4 vCPUs (Intel Xeon).", "Together these used 18 vCPU-minutes."]}}